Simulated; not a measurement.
{"formula": "GaGe2Bi", "space_group": "I-42d", "property": "band gap", "method": {"name": "HSE06, without phonons or spin–orbit coupling, but for the values that name the coupling", "program": "dft", "known_error": "In our tests HSE06 closed several narrow gaps, of up to 0.3 eV, and an optical one of 0.75 eV. A zero can also be false where the real crystal has a lower symmetry."}, "values": {"band_gap_eV": 0.0, "band_gap_with_spin_orbit_eV": 0.0}, "structure": {"cell": {"a": 5.995, "c": 12.063}, "sites": [["Ga", "4a", 0, 0, 0], ["Ge", "8d", 0.2083, 0.25, 0.125], ["Bi", "4b", 0, 0, 0.5]], "relaxed_in": "r²SCAN+rVV10", "starting_structure": "a calculated one from the Alexandria database"}, "ground_state": {"method": "r²SCAN+rVV10", "program": "dft", "energy_above_hull_meV_per_atom": 108, "band_gap_eV": 0.0, "band_gap_with_spin_orbit_eV": 0.0, "magnetic_order": "none"}, "notes_on_the_results": {"notes": ["The valence and conduction bands overlap, by at least 0.08 eV.", "When HSE06 is made self-consistent with spin–orbit coupling, any gap is still under 0.05 eV."]}, "run_times": {"this_property": ["HSE06 single point with band energies (8 atoms, 75 k-points, bands at 4 k-points): 63 s on 16 vCPUs (AMD EPYC).", "HSE06+SOC single point with band energies (8 atoms, 75 k-points, bands at 1 k-point): 3.5 min on 32 vCPUs (AMD EPYC).", "Together these used 2.2 vCPU-hours."]}}